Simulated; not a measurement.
{"formula": "BaNb2O6", "space_group": "Pmma", "property": "effective masses", "method": {"name": "r²SCAN without spin–orbit coupling or phonons, as the bare bands' conductivity masses, averaged over each edge's carriers at 300 K", "program": "The DFT code and BoltzTraP2 26.3.1"}, "notes": ["A carrier's mass is the harmonic mean over directions.", "The distance to the next band is the least at one k-point, among the states within 0.1 eV of the edge.", "Values are capped at 50 mₑ. A heavier mass is only rough, and the interpolation's noise can make it far too light.", "Coordinates of k are in the reciprocal axes of the conventional cell.", "The remaining notes are on the crystal's structure and ground state.", "A real form can lie above another if it is made at high pressure or temperature. DFT can also misrank two forms, as r²SCAN puts rutile above anatase, and hcp Co above bcc.", "The gap in r²SCAN is typically 20 to 30% too narrow, by our tests."], "caution": "Some of these results are doubtful; see the notes after them.", "values": {"electron_mass_mₑ": 0.69, "electron_masses_by_direction_mₑ": {"along b": 0.32, "along c": 0.86, "along a": 24}, "electron_density_of_states_mass_mₑ": 2.0, "effective_density_of_conduction_states_at_300_K_per_cm3": 7.1e+19, "conduction_bottom_at": "near k = (0.39, 0, 0.5)", "distance_to_the_next_conduction_band_eV": 0.0, "hole_mass_mₑ": 3.3, "hole_masses_by_direction_mₑ": {"along b": 1.2, "along c": 11, "along a": "over 50"}, "hole_density_of_states_mass_mₑ": 5.3, "effective_density_of_valence_states_at_300_K_per_cm3": 3.1e+20, "valence_top_at": "zone-boundary point k = (0, 0.5, 0)", "distance_to_the_next_valence_band_eV": 0.0}, "structure": {"cell": {"a": 10.506, "b": 3.924, "c": 6.161}, "sites": [["Ba", "2e", 0.25, 0, 0.1828], ["Nb", "4j", 0.0775, 0.5, 0.7147], ["O", "2b", 0, 0.5, 0], ["O", "2f", 0.25, 0.5, 0.844], ["O", "4i", 0.0849, 0, 0.7205], ["O", "4j", 0.1076, 0.5, 0.3968]], "relaxed_in": "r²SCAN", "starting_structure": "a calculated one from the Materials Project"}, "ground_state": {"method": "r²SCAN", "program": "dft", "energy_above_hull_meV_per_atom": 36, "magnetic_order": "none"}, "notes_on_the_results": {"notes": ["Holes, whose edge lies at the zone-boundary point k = (0, 0.5, 0): 1.23 mₑ along b, 11.3 along c and 54 along a, with a harmonic mean of 3.26. Their density-of-states mass, with all bands and valleys, is 5.30 mₑ. At the edge's own wavevector, the next band lies 0.05 eV lower. Among the states within 0.1 eV of the edge, that vertical distance falls to zero.", "The remaining notes are on the crystal's structure and ground state.", "The crystal lies 36 meV per atom above another structure of this formula, a measured one (COD 1534920) in space group P2_1/c."], "on_the_method": {"known_error": "We have no test on bands as narrow as its holes', whose masses depend strongly on the functional, and whose real carriers often hop as small polarons, while in our tests the electrons' masses of 12 semiconductors were 8% off HSE06's."}}, "run_times": {"this_property": ["r²SCAN single point with band energies, 6 runs (18 atoms, 40 k-points): from 8 s (bands at 48 k-points) to 29 s (bands at 320 k-points) on 16 vCPUs, summing to 2.1 min.", "BoltzTraP2, band interpolation and Boltzmann transport (18 atoms, 7 bands, 728 irreducible k-points): 20 s on 4 vCPUs (Intel Xeon).", "Together these used 35 vCPU-minutes."]}}